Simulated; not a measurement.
{"formula": "TlUOBr4", "space_group": "C2/m", "property": "effective masses", "method": {"name": "r²SCAN+rVV10 without spin–orbit coupling or phonons, as the bare bands' conductivity masses, averaged over each edge's carriers at 300 K", "program": "The DFT code and BoltzTraP2 26.3.1"}, "notes": ["The layers lie in the bc plane.", "A carrier's mass is the harmonic mean over directions.", "The distance to the next band is the least at one k-point, among the states within 0.1 eV of the edge.", "The masses are averaged over magnetic domains.", "The moments are held in their order, which a real crystal may have lost at 300 K. Another order, even of nearly the same energy, can halve or double a heavy mass.", "Values are capped at 50 mₑ. A heavier mass is only rough, and the interpolation's noise can make it far too light.", "In reality an actinide's 5f bands are much changed by spin–orbit coupling and by correlation, which are left out, so the figures for any edge that is made of them are only a rough guide.", "The remaining notes are on the crystal's structure and ground state.", "A partly filled 5f shell has several states in r²SCAN, and a calculation can end in one that is up to 0.1 eV per atom above the lowest, with another gap and another ranking of the magnetic orders.", "The ground state's moments on uranium are the spins alone, without the orbital moments that spin–orbit coupling brings. The real moments on uranium, and their order, may be quite different, or they may vanish.", "r²SCAN puts the filled 5f levels of uranium too high and the empty ones too low, so the real gap may be much wider than r²SCAN's, as it was by 1.5 to 2 eV in our tests of three dioxides.", "With spin–orbit coupling a gap in r²SCAN+rVV10 is usually too narrow, so it needn't be nearer the real one than the gap without.", "r²SCAN+rVV10 can choose the wrong magnetic order, or give one to a crystal that really has none."], "caution": "Some of these results are doubtful; see the notes after them.", "structure": {"cell": {"a": 13.406, "b": 4.106, "c": 7.941, "beta": 107.49}, "sites": [["Tl", "2a", 0, 0, 0], ["U", "2d", 0, 0.5, 0.5], ["O", "2c", 0, 0, 0.5], ["Br", "4i", 0.3514, 0, 0.1764], ["Br", "4i", 0.3539, 0, 0.6767]], "relaxed_in": "r²SCAN+rVV10", "starting_structure": "a calculated one, made by putting other elements into a structure from the Materials Project or the Crystallography Open Database and relaxing it with the learned potential PET-OMat"}, "values": {"electron_mass_mₑ": 19, "electron_masses_by_direction_mₑ": {"at 3° from the normal to the bc plane": 16, "along b": 18, "at 3° from c": 28}, "electron_mass_within_layers_mₑ": 22, "electron_density_of_states_mass_mₑ": 9.7, "effective_density_of_conduction_states_at_300_K_per_cm3": 7.6e+20, "distance_to_the_next_conduction_band_of_its_spin_eV": 0.03, "hole_mass_mₑ": "over 50", "hole_masses_by_direction_mₑ": {"along c": "over 50", "along b": "over 50", "normal to the bc plane": "over 50"}, "hole_mass_within_layers_mₑ": "over 50", "hole_density_of_states_mass_mₑ": 29, "effective_density_of_valence_states_at_300_K_per_cm3": 3.8e+21, "distance_to_the_next_valence_band_of_its_spin_eV": 0.41}, "ground_state": {"method": "r²SCAN+rVV10", "program": "dft", "energy_above_hull_meV_per_atom": 0, "magnetic_order": "antiferromagnetic"}, "notes_on_the_results": {"notes": ["Holes: 610 mₑ along c, 2000 along b and 3900 normal to the bc plane, with a harmonic mean of 1200. Within the layers the mass runs from 610 mₑ along c to 2000 along b, with a harmonic mean of 930. Their density-of-states mass, with all bands and valleys, is 28.6 mₑ. At the edge's own wavevector, the next band of its spin lies 0.41 eV lower. Among the states within 0.1 eV of the edge, that vertical distance is no smaller.", "The gap of these bands, 1.51 eV, is well under HSE06's, 2.74, so their edges may be other states than the real ones, or have other shapes.", "The magnetic cell is twice as large as the crystal's primitive cell. That folds the bands, so the next band can be the same one, brought from another wavevector."], "on_the_method": {"known_error": "We have no test on magnets or on bands as narrow as its electrons' and holes', whose masses depend strongly on the functional, and whose real carriers often hop as small polarons."}}, "run_times": {"this_property": ["r²SCAN+rVV10 single point with band energies, 4 runs (14 atoms, 120 k-points, spin-polarised): from 36 s (bands at 76 k-points) to 60 s (bands at 320 k-points) on 16 vCPUs (AMD EPYC), summing to 3.2 min.", "BoltzTraP2, band interpolation and Boltzmann transport (14 atoms, 18 bands, 182 irreducible k-points): 6 s on 4 vCPUs (AMD EPYC).", "Together these used 51 vCPU-minutes."]}}